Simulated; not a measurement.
{"formula": "Ba3RuO6", "space_group": "P2_1/c", "property": "lattice thermal conductivity", "of": {"temperature_K": 300}, "method": {"name": "harmonic phonons by finite displacements in r²SCAN", "program": "Our DFT code for the forces and phonopy 4.13 for the interpolation, with our own scripts for the force constants and sums", "known_error": "In our tests of r²SCAN, 11 of 136 crystals with a measured structure had an imaginary mode, and in 7 crystals whose lowest mode was at 20i to 73i cm⁻¹, VASP's lay within 9 cm⁻¹ of it."}, "notes": ["Wavevectors q are in the reciprocal axes of the conventional cell.", "The remaining notes are on the crystal's structure and ground state.", "r²SCAN can choose the wrong magnetic order, or give one to a crystal that really has none."], "caution": "Some of these results are doubtful; see the notes after them.", "structure": {"cell": {"a": 6.272, "b": 6.115, "c": 10.46, "beta": 123.67}, "sites": [["Ba", "2a", 0, 0, 0], ["Ba", "4e", 0.2732, 0.0251, 0.7568], ["Ru", "2d", 0.5, 0, 0.5], ["O", "4e", 0.2069, 0.0136, 0.294], ["O", "4e", 0.324, 0.7034, 0.0553], ["O", "4e", 0.3666, 0.2403, 0.553]], "relaxed_in": "r²SCAN", "starting_structure": "a calculated one from the Alexandria database"}, "values": {"conductivity_W_per_m_K": null}, "ground_state": {"method": "r²SCAN", "program": "our DFT code", "energy_above_hull_meV_per_atom": 57, "magnetic_order": "antiferromagnetic"}, "notes_on_the_results": {"notes": ["No conductivity was calculated, since the Boltzmann equation needs every phonon to be real.", "With so small a gap the electrons are smeared by 0.15 eV, as a metal's are, which can put some of them across it.", "There are imaginary modes at 2 of the 8 wavevectors that were calculated. The lowest calculated mode is 33i cm⁻¹ at q = (0, 1/2, 1/2). It has 71% of its kinetic energy on Ba and 29% on O. O moves furthest. So the crystal would distort at 0 K, unless zero-point motion prevents it. Heat can make such a structure stable, which harmonic phonons can't show.", "The remaining notes are on the crystal's structure and ground state.", "Without a U, the gap in r²SCAN of a compound with moments on an open d shell can be several times too narrow.", "The ground state leaves out spin–orbit coupling, which is strong on Ru, and can change or remove the moments, and with them the order and any gap."]}, "run_times": {"this_property": ["Our DFT code, r²SCAN single point, 223 runs (spin-polarised): from 60 s (40 atoms, 72 k-points) to 6.8 min (80 atoms, 64 k-points) on 16 vCPUs, summing to 12 h.", "phonopy, phonon spectrum and thermal properties from given force constants (20 atoms): 3 s on 4 vCPUs (Intel Xeon).", "phonopy, phonon density of states from given force constants (20 atoms): 2 s on 4 vCPUs (Intel Xeon).", "Together these used 196 vCPU-hours."]}}